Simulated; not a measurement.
{"formula": "C10H15Br2Cl3O", "space_group": "P2_1", "property": "spin–orbit splittings at the band edges", "method": {"name": "r²SCAN with spin–orbit coupling", "program": "dft", "known_error": "In our tests on 11 semiconductors with no atom heavier than tellurium, r²SCAN's split-off energies were typically 5% under the measured ones (in Carrier and Wei, arXiv:cond-mat/0403409), while its gaps are usually too narrow, and its spin splittings have had only one test against measurement (Sakano et al., arXiv:1205.3005)."}, "notes": ["The bands, and so the gap, were made self-consistent with spin–orbit coupling, with no atom moved.", "Coordinates of k are in the reciprocal axes of the conventional cell.", "The remaining notes are on the crystal's structure and ground state.", "In a crystal of molecules, the gap in r²SCAN+rVV10 was typically 35 to 45% narrower than by G₀W₀ in our tests."], "values": {"r²SCAN_gap_without_the_coupling_eV": 4.29, "r²SCAN_gap_with_the_coupling_eV": 4.29, "valence_top_at": "zone-boundary point k = (0.5, 0, −0.5)", "conduction_bottom_at": "Γ", "valence_spin_splitting_meV": 0, "valence_spin_splitting_coefficient_α_eV_Å": "under 0.05", "conduction_spin_splitting_meV": 0, "conduction_spin_splitting_coefficient_α_eV_Å": "under 0.05"}, "structure": {"cell": {"a": 11.127, "b": 6.122, "c": 11.63, "beta": 115.85}, "sites": [["C", "2a", 0.0165, 0, 0.3201], ["C", "2a", 0.1138, 0.5291, 0.7987], ["C", "2a", 0.1651, 0.3133, 0.8718], ["C", "2a", 0.2139, 0.1547, 0.8017], ["C", "2a", 0.2672, 0.3554, 0.01], ["C", "2a", 0.3271, 0.1536, 0.0908], ["C", "2a", 0.3878, 0.5499, 0.6063], ["C", "2a", 0.4033, 0.21, 0.2316], ["C", "2a", 0.4159, 0.8123, 0.3058], ["C", "2a", 0.4834, 0.0269, 0.3136], ["H", "2a", 0.0147, 0.8684, 0.3819], ["H", "2a", 0.0468, 0.8032, 0.8377], ["H", "2a", 0.1007, 0.9832, 0.2971], ["H", "2a", 0.1384, 0.1232, 0.705], ["H", "2a", 0.1915, 0.5816, 0.77], ["H", "2a", 0.2221, 0.4621, 0.0552], ["H", "2a", 0.2425, -0.0012, 0.8517], ["H", "2a", 0.2475, 0.0373, 0.0769], ["H", "2a", 0.3017, 0.2246, 0.796], ["H", "2a", 0.3284, 0.833, 0.3244], ["H", "2a", 0.3282, 0.4191, 0.5458], ["H", "2a", 0.3813, 0.7411, 0.2105], ["H", "2a", 0.3964, 0.0732, 0.0606], ["H", "2a", 0.466, 0.3529, 0.2443], ["H", "2a", 0.483, 0.6964, 0.3754], ["O", "2a", 0.1012, 0.6801, 0.8838], ["Br", "2a", 0.01, 0.1807, 0.8932], ["Br", "2a", 0.0566, 0.2662, 0.4257], ["Cl", "2a", 0.283, 0.2983, 0.2917], ["Cl", "2a", 0.297, 0.7896, 0.5848], ["Cl", "2a", 0.4035, 0.5199, 0.007]], "relaxed_in": "r²SCAN+rVV10", "starting_structure": "a measured one from the Crystallography Open Database"}, "ground_state": {"method": "r²SCAN+rVV10", "program": "dft", "energy_above_hull_meV_per_atom": 138, "magnetic_order": "none"}, "notes_on_the_results": {"notes": ["Without the coupling, neither edge is a threefold level that lies clear of the other bands, so no split-off energy is given.", "Spins at the valence edge: the band's two branches lie within 1 meV of each other. Near the zone-boundary point k = (0.5, 0, −0.5) they have no splitting that is linear in k, or one with a coefficient under 0.05 eV Å. The fit gives about 0.009, which is too small to be resolved here.", "Spins at the conduction edge: the band's two branches lie within 1 meV of each other. Near Γ they have no splitting that is linear in k, or one with a coefficient under 0.05 eV Å. The fit gives about 0.017, which is too small to be resolved here."]}, "run_times": {"this_property": ["r²SCAN single point, 2 runs (62 atoms): 10 s (16 k-points) and 34 s (54 k-points) on 16 vCPUs.", "r²SCAN single point with band energies, 3 runs (62 atoms, 16 k-points): from 17 s (bands at 11 k-points) to 53 s (bands at 47 k-points) on 16 vCPUs (Intel Xeon), summing to 1.7 min.", "r²SCAN+SOC single point with band energies (62 atoms, 16 k-points, with a search for the band edges over many further k-points): 4.3 min on 16 vCPUs (Intel Xeon).", "Together these used 1.8 vCPU-hours."]}}